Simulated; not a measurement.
{"formula": "Sr2CaRhO6", "space_group": "Fm-3m", "property": "electric field gradients and quadrupole couplings", "method": {"name": "r²SCAN", "program": "dft", "known_error": "In our tests on 74 crystals, none a known magnet or with a U, 83 quadrupole couplings lay typically 10% from the measured ones, but small ones can be far off, and in four salts with nearly degenerate d orbitals Fe's Mössbauer splittings were mostly 1.6 to 3 times too large."}, "notes": ["The gradients are for atoms at rest. Vzz is the tensor's principal value of largest size. A coupling is the size of eQVzz/h, for the isotope's tabulated quadrupole moment Q (Stone, IAEA, INDC(NDS)-0833, 2021).", "The gradients are those of the magnetic state, whose order, uneven filling of the orbitals or slight distortion can give a site a gradient or an asymmetry that the structure's symmetry forbids. Where it makes a site's atoms differ, the largest is given. An NQR line leaves out the hyperfine field of that order, which would split it.", "The remaining notes are on the crystal's structure and ground state.", "r²SCAN can choose the wrong magnetic order, or give one to a crystal that really has none."], "caution": "The crystal's structure or ground state is in some doubt; see the notes after the results.", "values": {"sites": {"Sr": {"Vzz_1e21_V_per_m2": 0.171, "asymmetry": 0.0, "isotope": "87Sr", "quadrupole_coupling_size_MHz": 1.26, "highest_NQR_line_MHz": 0.21}, "Ca": {"Vzz_1e21_V_per_m2": -0.009, "asymmetry": 0.0, "isotope": "43Ca", "quadrupole_coupling_size_MHz": 0.0087, "highest_NQR_line_MHz": 0.0019}, "Rh": {"Vzz_1e21_V_per_m2": -0.052, "asymmetry": 0.0}, "O": {"Vzz_1e21_V_per_m2": 5.91, "asymmetry": 0.04, "Vzz_axis": "along ⟨100⟩ (towards a neighbouring Rh)", "isotope": "17O", "quadrupole_coupling_size_MHz": 3.66, "highest_NQR_line_MHz": 1.1}}}, "structure": {"cell": {"a": 8.198}, "sites": [["Sr", "8c", 0.25, 0.25, 0.25], ["Ca", "4a", 0, 0, 0], ["Rh", "4b", 0.5, 0.5, 0.5], ["O", "24e", 0.268, 0, 0]], "relaxed_in": "r²SCAN", "starting_structure": "a calculated one from the Alexandria database"}, "ground_state": {"method": "r²SCAN", "program": "dft", "energy_above_hull_meV_per_atom": 48, "magnetic_order": "antiferromagnetic"}, "notes_on_the_results": {"notes": ["Among the atoms of O, Vzz lies along 3 different directions.", "By Löwdin's projections, O's p orbital along the axis of Vzz holds 1.53 electrons, and the two across it 1.69 each on average. These counts move charge from anions to cations, so they compare only between sites with like neighbours, and to about 0.03 electron. In our tests an imbalance of under 0.2 electron followed the gradient poorly.", "The remaining notes are on the crystal's structure and ground state.", "The crystal lies 48 meV per atom above another structure of this formula, one from Alexandria in space group P2_1/c.", "Without a U, the gap in r²SCAN of a compound with moments on an open d shell can be several times too narrow.", "The ground state leaves out spin–orbit coupling, which is strong on Rh, and can change or remove the moments, and with them the order and any gap."]}, "run_times": {"this_property": ["r²SCAN single point with electric field gradients (20 atoms, 150 k-points, spin-polarised): 20 s on 16 vCPUs (Intel Xeon).", "r²SCAN single point (20 atoms, 150 k-points, spin-polarised): 23 s on 16 vCPUs (Intel Xeon).", "Together these used 11 vCPU-minutes."]}}